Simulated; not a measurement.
{"formula": "(H3O)AsF6", "space_group": "P-1", "property": "refractive index and optical absorption", "method": {"name": "r²SCAN+rVV10 by independent particles, moved to HSE06's gap, without excitons, local fields, phonons or spin–orbit coupling", "program": "dft", "known_error": "In our tests on three crystals of molecules or rare-gas atoms the refractive index was 6 to 9% too high, partly because their relaxed cells are denser than the measured ones."}, "notes": ["The onsets rest on HSE06's gap, which is too narrow in such crystals, and leave out excitons, which lower a real edge and so take back much of that error, or reverse it. In our two tests, that gap lay 0.3 and 0.4 eV above the measured edge of absorption.", "The remaining notes are on the crystal's structure and ground state.", "In a crystal of molecules, the gap in r²SCAN+rVV10 was typically 35 to 45% narrower than by G₀W₀ in our tests."], "caution": "The crystal's structure or ground state is in some doubt; see the notes after the results.", "values": {"refractive_index_at_long_wavelengths": 1.43, "electronic_permittivity": 2.05, "refractive_index_at_589_nm": 1.44, "refractive_index_at_589_nm_by_polarisation": {"at 41° from a": 1.42, "at 38° from b": 1.45, "at 49° from a": 1.45}, "birefringence_at_long_wavelengths": 0.025, "birefringence_at_589_nm": 0.025, "abbe_number": 110, "onset_of_direct_absorption_at_1_per_μm_eV": 8.42, "onset_above_band_gap_eV": 0.46, "onset_of_direct_absorption_at_10_per_μm_eV": 8.8, "direct_absorption_at_589_nm_per_μm": 0, "efficiency_of_an_ideal_solar_cell_0.5_μm_thick_by_direct_absorption_percent": 0.0}, "structure": {"cell": {"a": 4.703, "b": 6.322, "c": 7.305, "alpha": 88.12, "beta": 86.61, "gamma": 78.57}, "sites": [["H", "2i", 0.0688, 0.1345, 0.1751], ["H", "2i", 0.1206, 0.3673, 0.2396], ["H", "2i", 0.0823, 0.7657, 0.6303], ["As", "2i", 0.4786, 0.7608, 0.2575], ["O", "2i", 0.0179, 0.7322, 0.7578], ["F", "2i", 0.2446, 0.8984, 0.0941], ["F", "2i", 0.1823, 0.8217, 0.4191], ["F", "2i", 0.3051, 0.3704, 0.5746], ["F", "2i", 0.2439, 0.2997, 0.9075], ["F", "2i", 0.365, 0.5221, 0.2103], ["F", "2i", 0.4253, 0.9967, 0.6988]], "relaxed_in": "r²SCAN+rVV10", "starting_structure": "a calculated one from the Materials Project"}, "ground_state": {"method": "r²SCAN+rVV10", "program": "dft", "energy_above_hull_meV_per_atom": 0, "magnetic_order": "none"}, "notes_on_the_results": {"notes": ["Every transition is moved up by 1.66 eV, which makes the least direct gap 8.00 eV, as in HSE06. The band gap in HSE06 is 7.95 eV, and without phonons nothing is absorbed between the two.", "The transition across r²SCAN+rVV10's least direct gap, at Γ, is forbidden or nearly so: its Kane energy 2|p|²/m is under 0.01 eV. The first transition at that point whose mean Kane energy is 1 eV or more lies 0.45 eV higher.", "Direct absorption that is under 1 per μm, but can still matter in a thick piece, begins at the least direct gap of 8.00 eV.", "Some polarisation reaches 1 per μm at 8.35 eV, and at 8.56 eV all of them do, a spread of 0.21 eV. The first polarisation lies at 38° from c and the last at 51° from a, 73° apart.", "Up to 15 eV, the mean ε₂, smoothed by 0.1 eV, has peaks of 1.4 at 9.7 eV and 3.8 at 13.5 eV.", "The remaining notes are on the crystal's structure and ground state.", "The crystal's relaxation moved far from the starting structure."]}, "run_times": {"this_property": ["HSE06 single point with band energies (22 atoms, 24 k-points, bands at 5 k-points): 14 s on 16 vCPUs (AMD EPYC).", "r²SCAN+rVV10 single point with independent-particle optics (22 atoms, 84 k-points, 122 bands, k·p interpolation between the k-points): 19 s on 16 vCPUs (AMD EPYC).", "r²SCAN+rVV10 single point with independent-particle optics (22 atoms, 84 k-points, 1 k-point for the optics, 39 empty bands): 12 s on 16 vCPUs (AMD EPYC).", "Together these used 12 vCPU-minutes."]}}